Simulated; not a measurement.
{"formula": "K3Ca2TcO6", "space_group": "C2/m", "property": "magnetic ground state among collinear orders", "method": {"name": "r²SCAN", "program": "dft", "known_error": "On insulators without a U in our tests, it told rightly whether a magnet has a net moment or is an antiferromagnet in 124 of 135, missed measured ordered moments by 0.4 μB on average, and gave an order to 9 of 22 that really have none. Its competing phases and elements may have used any of our builds. Put on one zero, their energies agreed within 0.13 meV per atom in nine of ten, but about one magnetic run in fifty ended in another state."}, "notes": ["The moments are spins alone, and a site's is that within a sphere whose radius is about 0.4 of its atom's shortest bond. That holds only a third to three quarters of a 4d or 5d ion's spin.", "A label such as O1 counts that element's sites, in the structure's order."], "caution": "Some of these results are doubtful; see the notes after them.", "structure": {"cell": {"a": 5.82, "b": 9.963, "c": 6.378, "beta": 108}, "sites": [["K", "2a", 0, 0, 0], ["K", "4g", 0, 0.3322, 0], ["Ca", "4h", 0, 0.1647, 0.5], ["Tc", "2d", 0, 0.5, 0.5], ["O", "4i", 0.2668, 0, 0.6889], ["O", "8j", 0.2034, 0.3575, 0.6821]], "relaxed_in": "r²SCAN", "starting_structure": "a calculated one from the Alexandria database"}, "values": {"magnetic_order": "antiferromagnetic", "kind_of_order_is_decided_in_this_method": false, "net_moment_μB_per_formula_unit": 0.0, "site_moments_μB": {"Tc": [1.14, -1.14], "O1": [0.08, -0.08], "O2": [0.04, -0.04]}, "list_of_orders": [{"order": "the ground state's order (spins opposed in none of the Tc–Tc pairs at 5.77 Å, none at 5.82 Å and all at 6.38 Å)", "energy_meV_per_magnetic_atom": -0.9}, {"order": "parallel spins", "energy_meV_per_magnetic_atom": 0}, {"order": "spins opposed in half of the Tc–Tc pairs at 5.77 Å, all at 5.82 Å and all at 6.38 Å", "energy_meV_per_magnetic_atom": 0.1}, {"order": "spins opposed in half of the Tc–Tc pairs at 5.77 Å, all at 5.82 Å and none at 6.38 Å", "energy_meV_per_magnetic_atom": 1.0}, {"order": "spins opposed in all of the Tc–Tc pairs at 5.77 Å, none at 5.82 Å and all at 6.38 Å", "energy_meV_per_magnetic_atom": 7.6}]}, "ground_state": {"method": "r²SCAN", "program": "dft", "energy_above_hull_meV_per_atom": 11}, "notes_on_the_results": {"notes": ["By their coarse meshes of k-points, the list's energies can be several meV off.", "The magnetic order is undecided, since the lowest states are too close to rank with confidence. One of them has a net moment of 2.0 μB per formula unit, and the values are for another. Spins are parallel out to 5.82 Å, and opposed in all of the Tc–Tc pairs at 6.38 Å and in all at 7.18 Å. The spins form alternating (001) layers, 6.1 Å apart.", "This is the lowest state found from eight collinear starts. The list's distances and energies, per Tc, are from rougher runs with fewer k-points, on the structure relaxed from parallel spins. With the full k-points, and relaxed only where that promised a gain, this state lies 0.9 meV per Tc below parallel spins. Relaxing this order promised next to no gain, so its structure is the one to which the parallel start relaxed. The gap depends on the order: in r²SCAN and on the same k-points, another state, with a net moment of 2.0 μB per formula unit, has a gap that is 0.16 eV narrower. In the rougher runs, an opposed order at +1.0 meV per Tc has a gap in r²SCAN that is 0.22 eV wider than parallel spins'. The list leaves out further states, from +3.3 up.", "Without a U, the gap in r²SCAN of a compound with moments on an open d shell can be several times too narrow."]}}